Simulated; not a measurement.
{"formula": "Fe3Ge", "space_group": "P6_3/mmc", "property": "magnetic moments under pressure", "method": {"name": "r²SCAN, from cells of slightly less and more volume with the shape and atoms relaxed, at 0 K", "program": "dft", "known_error": "In our tests of r²SCAN on three strongly magnetic metals, the net moment's fall with pressure was within 12% of the measured one in two of them, but three times too small in YFe₂, and in 29 crystals whose d ln m/d ln V was 1 or more, another meta-GGA found no magnetic order in half, and typically differed by a factor of two in the rest."}, "notes": ["The remaining notes are on the crystal's structure and ground state.", "A real form can lie above another if it is made at high pressure or temperature. DFT can also misrank two forms, as r²SCAN puts rutile above anatase, and hcp Co above bcc.", "r²SCAN puts the magnetic metals Cr, Fe and Co too low in energy beside many of their compounds, so one that has been made can seem unstable, most of all where that element is among its competing phases.", "r²SCAN can give a metal moments that are too large, or that the real one lacks, and can choose the wrong order."], "values": {"log_moment_slope_with_log_volume": 0.87, "hydrostatic_bulk_modulus_GPa": 136}, "structure": {"cell": {"a": 5.175, "c": 4.231}, "sites": [["Fe", "6h", 0.8392, 0.6784, 0.25], ["Ge", "2c", "1/3", "2/3", 0.25]], "relaxed_in": "r²SCAN", "starting_structure": "a measured one from the Crystallography Open Database"}, "ground_state": {"method": "r²SCAN", "program": "dft", "energy_above_hull_meV_per_atom": 37, "magnetic_order": "ferromagnetic"}, "notes_on_the_results": {"notes": ["With 2% less and more volume (steps of 0.02 in ln V), and the shape and atoms relaxed, in the same magnetic order, the pressure changes by +2.86 and −2.57 GPa, which is a bulk modulus of 136 GPa. Each 1% of volume changes a by 0.35% and c by 0.30%.", "The integral of the spin density's size, which is 2.13 μB per atom, changes by −1.77% when squeezed and by +1.70% when stretched, so d ln m/d ln V is 0.87. The net moment changes by −0.144 and +0.140 μB per formula unit.", "The remaining notes are on the crystal's structure and ground state.", "The crystal lies 37 meV per atom above another structure of this formula, one from the Materials Project in space group Pm-3m."]}, "run_times": {"this_property": ["r²SCAN relaxation in a fixed cell, 7 runs (8 atoms, 1,200 k-points, spin-polarised): from 20 s (1 step) to 51 s (3 steps) on 16 vCPUs, summing to 4.2 min."]}}